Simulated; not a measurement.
{"formula": "C18H30CoN8O10", "space_group": "P-1", "property": "refractive index and optical absorption", "method": {"name": "r²SCAN+rVV10 by independent particles, moved to HSE06's gap, without excitons, local fields, phonons or spin–orbit coupling", "program": "dft", "known_error": "We have no test on magnets, and in our tests on 54 other crystals with direct gaps over 1.2 eV, it missed the refractive index measured below the gap by 3% on average."}, "notes": ["In a magnet one shift for all transitions is crude, and those within an ion's own shell, which colour many such crystals, are missing.", "The onsets share the error of HSE06's gap. In our tests on 44 magnetic insulators of 3d metals, HSE06 missed the measured gap, mostly an edge of absorption, by 0.7 eV on average, and was usually too wide.", "Coordinates of k are in the reciprocal axes of the conventional cell.", "The remaining notes are on the crystal's structure and ground state.", "Without a U, the gap in r²SCAN+rVV10 of a compound with moments on an open d shell can be several times too narrow.", "r²SCAN+rVV10 can choose the wrong magnetic order, or give one to a crystal that really has none."], "caution": "The crystal's structure or ground state is in some doubt; see the notes after the results.", "structure": {"cell": {"a": 7.74, "b": 8.722, "c": 9.939, "alpha": 66.25, "beta": 70.4, "gamma": 81.76}, "sites": [["Co", "1a", 0, 0, 0], ["C", "2i", 0.0661, 0.3901, 0.169], ["C", "2i", 0.1042, 0.5347, 0.7881], ["C", "2i", 0.1092, 0.3614, 0.8286], ["C", "2i", 0.2021, 0.6607, 0.0494], ["C", "2i", 0.2045, 0.968, 0.3927], ["C", "2i", 0.2209, 0.4891, 0.0888], ["C", "2i", 0.2547, 0.3963, 0.4473], ["C", "2i", 0.2696, 0.6344, 0.7097], ["C", "2i", 0.4044, 0.9663, 0.3037], ["O", "2i", 0.1222, 0.2973, 0.5215], ["O", "2i", 0.1345, 0.0168, 0.7737], ["O", "2i", 0.252, 0.0296, 0.0195], ["O", "2i", 0.4515, 0.8782, 0.2213], ["O", "2i", 0.4851, 0.9485, 0.6868], ["N", "2i", 0.0389, 0.7347, 0.0897], ["N", "2i", 0.2371, 0.5614, 0.4054], ["N", "2i", 0.4276, 0.3305, 0.4073], ["N", "2i", 0.4267, 0.5669, 0.6682], ["H", "2i", 0.0749, 0.2565, 0.1952], ["H", "2i", 0.1245, 0.1206, 0.6866], ["H", "2i", 0.1084, 0.6109, 0.4335], ["H", "2i", 0.1218, 0.0017, 0.3149], ["H", "2i", 0.1623, 0.8419, 0.476], ["H", "2i", 0.1754, 0.054, 0.4523], ["H", "2i", 0.2389, 0.299, 0.7964], ["H", "2i", 0.2686, 0.9891, 0.7482], ["H", "2i", 0.2541, 0.7678, 0.6883], ["H", "2i", 0.3038, 0.9536, 0.1007], ["H", "2i", 0.3185, 0.7438, 0.9818], ["H", "2i", 0.3545, 0.4341, 0.0527], ["H", "2i", 0.3464, 0.6381, 0.3408], ["H", "2i", 0.359, 0.0678, 0.9239], ["H", "2i", 0.44, 0.21, 0.4106]], "relaxed_in": "r²SCAN+rVV10", "starting_structure": "a measured one from the Crystallography Open Database"}, "values": {"refractive_index_at_long_wavelengths": 1.71, "electronic_permittivity": 2.91, "refractive_index_at_589_nm": 1.75, "refractive_index_at_589_nm_by_polarisation": {"at 14° from c": 1.51, "at 16° from b": 1.72, "at 29° from a": 1.98}, "birefringence_at_long_wavelengths": 0.41, "birefringence_at_589_nm": 0.471, "abbe_number": 23, "onset_of_direct_absorption_at_1_per_μm_eV": 4.33, "onset_above_band_gap_eV": 0.76, "onset_of_direct_absorption_at_10_per_μm_eV": 4.46, "direct_absorption_at_589_nm_per_μm": 0, "efficiency_of_an_ideal_solar_cell_0.5_μm_thick_by_direct_absorption_percent": 0.2}, "ground_state": {"method": "r²SCAN+rVV10", "program": "dft", "energy_above_hull_meV_per_atom": 156, "magnetic_order": "ferromagnetic", "kind_of_order_is_decided_in_this_method": false}, "notes_on_the_results": {"notes": ["Every transition is moved up by 1.73 eV, which makes the least direct gap 3.60 eV, as in HSE06. The band gap in HSE06 is 3.57 eV, and without phonons nothing is absorbed between the two.", "The transition across r²SCAN+rVV10's least direct gap, at the zone-boundary point k = (0, 0, 0.5), is forbidden or nearly so: its Kane energy 2|p|²/m is under 0.01 eV. The first transition at that point whose mean Kane energy is 1 eV or more lies 0.88 eV higher.", "Direct absorption that is under 1 per μm, but can still matter in a thick piece, begins at the least direct gap of 3.60 eV.", "Some polarisation reaches 1 per μm at 3.75 eV, and each has done so by 5.21 eV. But they don't all reach it at once until 5.40 eV.", "Up to 11 eV, the mean ε₂, smoothed by 0.1 eV, has 7 peaks, of which the lowest in energy and the most prominent are 4.1 at 4.7 eV, 2.9 at 5.3 eV, 1.6 at 8.5 eV and 1.7 at 9.3 eV.", "The remaining notes are on the crystal's structure and ground state.", "Its volume ends 5% smaller than in the measured structure from which it began. The calculation leaves out thermal and zero-point expansion.", "The magnetic order is undecided, since the lowest states are too close to rank with confidence. The spins lie 7.7 Å or more apart and hardly couple, so they would be paramagnetic at all but the lowest temperatures."]}, "run_times": {"this_property": ["HSE06 single point with band energies (67 atoms, 12 k-points, bands at 6 k-points, spin-polarised): 3.1 min on 16 vCPUs (Intel Xeon).", "r²SCAN+rVV10 single point with independent-particle optics (67 atoms, 72 k-points, 265 bands, k·p interpolation between the k-points, spin-polarised): 2.2 min on 16 vCPUs (AMD EPYC).", "r²SCAN+rVV10 single point with independent-particle optics (67 atoms, 72 k-points, 1 k-point for the optics, 89 empty bands, spin-polarised): 6.2 min on 16 vCPUs (Intel Xeon).", "Together these used 3.1 vCPU-hours."]}}